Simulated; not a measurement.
{"formula": "BiTe2", "space_group": "C2/m", "property": "Seebeck coefficient against doping and temperature", "of": {"carriers": "electrons"}, "method": {"name": "Boltzmann equation at a constant relaxation time, on r²SCAN's bands with spin–orbit coupling and without rVV10", "program": "The DFT code and BoltzTraP2 26.3.1", "known_error": "In our tests on six undoped semimetals at 300 K, it had the wrong sign in four, and missed the measured coefficients by 9 to 177 μV/K. In later tests with the DFT code on ScAs and WSi₂, whose bands overlap by over 1 eV, it had the right signs, and missed their small coefficients by up to 7 μV/K. In our tests on 18 doped crystals with gaps under 1 eV in r²SCAN, it missed 76 measured coefficients by 24 μV/K in the median, and nine in ten by under 100. Our checks add no k-points between the lines that a note describes, so a value can occasionally be off by several times what they show, above all where many bands cross near an edge, as in a supercell."}, "notes": ["Each mass is that of one parabolic band with as many electrons and the same conductivity or Seebeck coefficient. Those are of the electrons alone, and count the undoped crystal's own among them.", "The values without an axis are for grains of all orientations side by side. In so low a symmetry the axes are the conductivity's principal ones, which are found anew at each doping and temperature.", "While one sign of carrier conducts, the coefficient depends on how the relaxation time changes with energy, and not on its length. The second set of values has scattering in proportion to the density of states, which in doped crystals missed measurements by more, nearly always falling short, and sometimes had the wrong sign.", "Doping only moves the Fermi level in the static crystal's bands, which is crude at 10²¹ per cm³. Phonon drag and polarons are left out, and whether the crystal can be so doped or so heated isn't calculated.", "The remaining notes are on the crystal's structure and ground state.", "Without spin–orbit coupling, the gap in r²SCAN+rVV10 of a compound of Pb, Bi or Po can be far wider than the real one, as it is in PbTe and Bi₂Te₃.", "With spin–orbit coupling a gap in r²SCAN+rVV10 is usually too narrow, so it needn't be nearer the real one than the gap without."], "caution": "Some of these results are doubtful; see the notes after them.", "values": {"net_doping_per_cm3": [1e+18, 1e+19, 1e+20, 1e+21], "seebeck_coefficient_microvolt_per_K": {"300 K": [-92, -121, -72, -28], "600 K": [-20, -104, -135, -51], "900 K": [10, -17, -140, -75]}, "seebeck_coefficient_with_scattering_by_density_of_states_microvolt_per_K": {"300 K": [-101, -32, 13, 15], "600 K": [-55, -53, 6, 27], "900 K": [-33, -34, -15, 31]}, "seebeck_coefficient_by_axis_microvolt_per_K": {"best conducting": {"300 K": [-125, -115, -64, -12], "600 K": [-60, -122, -119, -30], "900 K": [-23, -46, -130, -51]}, "second": {"300 K": [3, -136, -82, -35], "600 K": [70, -46, -151, -61], "900 K": [84, 55, -129, -87]}, "third": {"300 K": [-85, -139, -105, -58], "600 K": [-73, -168, -195, -88], "900 K": [-87, -117, -222, -113]}}, "conductivity_over_relaxation_time_1e18_per_ohm_m_s": {"300 K": [0.52, 1.9, 11, 40], "600 K": [2.0, 2.3, 8.6, 36], "900 K": [4.8, 4.9, 7.6, 32]}, "conductivity_over_relaxation_time_by_axis_1e18_per_ohm_m_s": {"best conducting": {"300 K": [1.1, 4.2, 20, 59], "600 K": [3.7, 4.5, 16, 53], "900 K": [8.0, 8.2, 14, 46]}, "second": {"300 K": [0.37, 1.2, 8.7, 39], "600 K": [1.9, 1.9, 7.2, 35], "900 K": [5.2, 5.1, 6.8, 32]}, "third": {"300 K": [0.086, 0.32, 2.6, 21], "600 K": [0.4, 0.49, 2.5, 20], "900 K": [1.2, 1.3, 2.5, 18]}}, "undoped_seebeck_coefficient_microvolt_per_K": {"300 K": -20, "600 K": -8, "900 K": 13}, "undoped_seebeck_coefficient_with_scattering_by_density_of_states_microvolt_per_K": {"300 K": -94, "600 K": -54, "900 K": -33}, "undoped_seebeck_coefficient_by_axis_microvolt_per_K": {"best conducting": {"300 K": -71, "600 K": -50, "900 K": -21}, "second": {"300 K": 100, "600 K": 83, "900 K": 87}, "third": {"300 K": -10, "600 K": -59, "900 K": -83}}, "undoped_conductivity_over_relaxation_time_1e18_per_ohm_m_s": {"300 K": 0.45, "600 K": 2.0, "900 K": 4.8}, "undoped_conductivity_over_relaxation_time_by_axis_1e18_per_ohm_m_s": {"best conducting": {"300 K": 0.9, "600 K": 3.6, "900 K": 8.0}, "second": {"300 K": 0.38, "600 K": 1.9, "900 K": 5.2}, "third": {"300 K": 0.076, "600 K": 0.4, "900 K": 1.2}}, "undoped_carriers_of_each_sign_per_cm3": {"300 K": 1.1e+18, "600 K": 8.6e+18, "900 K": 3.3e+19}, "fermi_level_above_the_conduction_band_bottom_eV": {"300 K": [0.01, 0.08, 0.22, 0.41], "600 K": [0.01, 0.04, 0.18, 0.4], "900 K": [0.02, 0.03, 0.12, 0.37]}, "conductivity_mass_in_electron_masses": {"300 K": [0.12, 0.15, 0.27, 0.71], "600 K": [0.21, 0.22, 0.33, 0.79], "900 K": [0.37, 0.37, 0.44, 0.88]}, "seebeck_mass_in_electron_masses": {"300 K": [0.17, 0.22, 0.54, 0.92], "600 K": [0.34, 0.37, 0.59, 0.86], "900 K": [0.57, 0.58, 0.67, 0.87]}, "highest_power_factor_over_relaxation_time_1e10_W_per_m_K2_s": {"300 K": 5.9, "600 K": 17, "900 K": 25}, "doping_at_that_power_factor_per_cm3": {"300 K": 3e+20, "600 K": 2e+20, "900 K": 4e+20}, "seebeck_coefficient_at_that_power_factor_microvolt_per_K": {"300 K": -55, "600 K": -107, "900 K": -121}, "with_a_coefficient_of_at_least_100_microvolt_per_K": {"highest_power_factor_over_relaxation_time_1e10_W_per_m_K2_s": {"300 K": 3.9}, "doping_at_that_power_factor_per_cm3": {"300 K": 3e+19}, "seebeck_coefficient_at_that_power_factor_microvolt_per_K": {"300 K": -100}}, "gap_of_these_bands_eV": 0.04}, "structure": {"cell": {"a": 18.362, "b": 4.422, "c": 13.193, "beta": 128.14}, "sites": [["Bi", "4i", 0.1164, 0, 0.4045], ["Bi", "4i", 0.1969, 0, 0.0854], ["Te", "4i", 0.1542, 0, 0.8325], ["Te", "4i", 0.2954, 0, 0.6616], ["Te", "4i", 0.4082, 0, 0.4494], ["Te", "4i", 0.4624, 0, 0.0645]], "relaxed_in": "r²SCAN+rVV10", "starting_structure": "a guess, made by putting other elements into another crystal's structure, and relaxing or resizing it with learned potentials"}, "ground_state": {"method": "r²SCAN+rVV10", "program": "dft", "energy_above_hull_meV_per_atom": 47, "magnetic_order": "none"}, "notes_on_the_results": {"notes": ["The undoped crystal's own electrons and holes change the coefficient by 10 μV/K or more up to 10¹⁸ per cm³ at 300 K, up to 10¹⁹ at 600 K and up to 10²⁰ at 900 K, and the second set's often at heavier doping and lower temperature too. Those values, of which some even have their sign reversed, hang on the gap, and on giving electrons and holes the same relaxation time. r²SCAN usually makes a gap too narrow. HSE06 gives these bands a gap of 0.15 eV.", "The bands have a gap of 0.04 eV, against a gap of 0.51 eV without spin–orbit coupling. A narrow gap or an overlap can change much with the method, and these results with it.", "Within 0.3 eV of their bottom, the conduction bands have minima at Γ (one valley) and at a point near k = (0.99, 0.25, −0.5) (2 valleys, 0.14 eV higher). Here k is in the reciprocal axes of the conventional cell. Valleys with a barrier of under 15 meV between them count as one. Where two bands cross, the interpolation can make the crossing look like a valley.", "The sums count the calculated bands' states within 1.2 eV of the band edges, with BoltzTraP2's limit on the Fermi function's argument (fd._FD_XMAX) set to 60. For the second set, our script finds the mean squared velocity at each energy in bins of 0.005 meV, on up to eight randomly shifted k-meshes.", "BoltzTraP2 interpolated the bands from 1,724 k-points that symmetry leaves distinct, and misses further points near the edges by about 1 meV. The crystal's lattice planes lie up to 10.4 Å apart, so each k-point near a band edge was put on a line of 16 across the zone, at right angles to those planes. As a check, the sums were repeated with lines of half as many, and with a Fourier series that is smoother from one line to the next, and on a coarser mesh of the interpolated bands, each time with other random shifts. That changes the given tables of Seebeck coefficients and conductivities by 2% or less, with a coefficient's size taken as at least 86 μV/K and at most 500.", "The undoped values hang on the gap, and the coefficient above all on the assumption that electrons and holes have the same relaxation time. At 900 K the two sets disagree even in its sign, so the bands alone don't settle it.", "The highest power factor is sought among the dopings of 10¹⁷ to 10²¹ per cm³ that give the coefficient the carriers' own sign, and leave the Fermi level within 0.5 eV of the gap. At 300 K its coefficient is under 100 μV/K in size, so the carriers' own conduction of heat would leave a poor thermoelectric.", "The remaining notes are on the crystal's structure and ground state.", "Learned potentials relaxed some other structures of this formula and put them higher, and DFT didn't calculate them, so one may still be lower."]}, "run_times": {"this_property": ["r²SCAN single point, 2 runs (12 atoms): 9 s (24 k-points) and 17 s (96 k-points) on 4 vCPUs (AMD EPYC).", "r²SCAN single point with band energies, 4 runs (12 atoms, 60 k-points): from 11 s (bands at 45 k-points) to 18 s (bands at 115 k-points) on 16 vCPUs (AMD EPYC), summing to 54 s.", "r²SCAN single point with band energies, 2 runs (12 atoms, 60 k-points, bands at 15 k-points): 14 to 15 s each on 4 vCPUs (AMD EPYC).", "r²SCAN+SOC single point with band energies, 4 runs (12 atoms, 48 k-points): from 43 s (bands at 34 k-points) to 2.0 min (bands at 188 k-points) on 16 vCPUs (AMD EPYC), summing to 6.3 min.", "r²SCAN+SOC single point with band energies, 6 runs (12 atoms, 48 k-points): from 4.2 min to 19 min (both of those: bands at 211 k-points) on 16 vCPUs (Intel Xeon), summing to 44 min.", "BoltzTraP2, band interpolation and Boltzmann transport, 4 runs (12 atoms, 11 bands): from 39 s (1,137 irreducible k-points) to 71 s (1,724 irreducible k-points) on 4 vCPUs (AMD EPYC), summing to 3.6 min.", "BoltzTraP2, band interpolation and search for valleys (12 atoms, 11 bands, 466 irreducible k-points): 11 s on 4 vCPUs (Intel Xeon).", "Together these used 14 vCPU-hours."]}}